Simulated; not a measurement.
{"film": "amorphous Ga–Zn oxide (Ga:Zn = 1:5)", "defect": "two H in an oxygen vacancy", "method": "Plane-wave PAW DFT in VASP 6.6.1, with the potentials In_d, Ga_d_GW, Zn, O and H, at 450 eV, in a periodic amorphous cell of about 72 metal atoms, made self-consistent at the one k-point (¼, ¼, ¼). Each run begins with a rough one in PBEsol, which in a charged cell gives a BRMIX warning, as it starts from neutral atoms. Every run is a single point at a structure that r²SCAN relaxed in our DFT code, in a cell that a learned potential had quenched. A defect's structure is a minimum from a search about one site. It needn't be the lowest there, nor its charge the stable one. The cell has one defect for about 100 O, and a uniform background cancels any charge. Its O are matched to the perfect film's by the least movement, which also names any vacant site, and a distance from the defect is from the nearest of that site and its H. r²SCAN and LAK are meta-GGAs, and HSE06 is a screened hybrid. A quadrupole coupling, as NMR sees it, is C_Q = eQV_zz/h, where V_zz is the largest principal value in size of the electric field gradient at the nucleus, with the atoms at rest and no spin. η is that tensor's asymmetry, from 0 to 1, and near 1 the sign of C_Q means little. Q is 2.85783 for ²H, −25.58 for ¹⁷O, 772 for ¹¹⁵In, 107 for ⁷¹Ga and 122 for ⁶⁷Zn, in mb (Pyykkö, Mol. Phys. 116, 1328, 2018), the last good to 8%. The cores are frozen, so their polarisation is left out. The atoms described are any H, any hydroxyl's O, the nearest metal to any H on metal and, where electrons are trapped, the nearby metal or pair of metals whose spheres gain most s electrons in r²SCAN. Beside an H, those must also match the metals that hold the electrons in our DFT code. If that leaves no O or no metal, the most changed one is added, which is that within 4 Å whose 1s level the defect moves most, up or down. In, Ga and Zn count as bonded to O within 2.65, 2.35 and 2.5 Å, and to H within 2.45, 2.2 and 2.25, and H to O within 1.3.", "film's_making": "The film is modelled by 7 cubic, periodic and stoichiometric cells of 150 atoms, with no surface and no hydrogen of their own. A learned potential cooled each from a melt, at 30 K/ps from 1,900 to 700 K, at no pressure. Most compositions were cooled more slowly, but those like this one then tend to crystallise. 1 more of this film's cells was dropped for beginning to crystallise. r²SCAN relaxed the cells to zero pressure, though a cube keeps a shear stress of about 1 GPa, and aged them: it put a vacancy (neutral, and +2) or a proton at each O, or a hydride beside each metal atom, relaxed, undid that and relaxed again, and kept any form that was over 0.04 eV lower with no O–O or metal–metal bond. A wider search can still find lower ones. A sputtered or ALD film isn't made so, and its structure may differ.", "known_errors": "Against PySCF's r²SCAN with all electrons in 11 small molecules, the gradients at In, Ga and Zn were on average 10 to 12% too small with the usual potentials, and 2 to 4% with semicore ones, which free the next s and p shells. With either they were about 4% too small at O, and 3% too large at H. In four cells of amorphous InGaZnO₄, semicore potentials raised In's by 10%, Ga's by 9% and Zn's by 4%. No value here is corrected for that. In five defects' cells with the usual potentials, a cutoff of 600 eV or four k-points moved an element's in r²SCAN by under 1% on average. No larger cell was tried, and no second code has repeated a film.", "lab_check": "Against seven measured couplings of Zn, Ga and O in crystalline oxides and hydroxides, r²SCAN's median miss was 20%, which misses our bar of 15%, LAK's 20% and HSE06's 18%. r²SCAN's were 20 to 26% too small at three Ga, 43% at the one Zn, and up to 17% too large at three O. With semicore potentials, which we tried afterwards, its median miss was 18%. We found none at In or H, or in a film.", "series": "Quadrupole couplings: pairs of H in oxygen vacancies in amorphous Ga–Zn oxide (Ga:Zn = 1:5)", "cell": {"name": "cell 5, site 117", "atoms_with_no_defect": "Ga12 Zn60 O78", "side_Å": 12.34, "film's_density_g/cm³": 5.27}, "charge": "0", "hydrogen_is": "two H on metals", "metals_about_the_vacant_site_in_the_perfect_film": "Zn4", "atoms_within_4_Å_of_the_defect_or_described_below,_by_their_numbers_in_this_cell,_xyz_in_Å": "the vacant site: 1.08 -0.11 -0.36; H 149: 0.00 0.00 0.00; H 150: 2.30 0.82 0.20; Zn 19: 0.55 0.48 1.46; Zn 60: 2.57 2.44 0.55; Zn 44: 3.03 0.19 -1.21; Zn 58: -1.69 0.52 -0.09; Zn 52: 1.40 -2.37 -0.94; O 94: -1.24 0.27 -2.24; O 122: 1.40 2.27 2.14; O 109: -1.29 1.37 1.88; O 137: 4.80 0.05 -0.40; O 79: 2.88 -1.57 -1.90; O 72: 2.32 1.44 -2.54; Zn 56: 0.33 1.24 -2.75; Zn 39: -1.67 -2.46 -0.44; O 95: -0.84 -2.69 1.24; O 96: 4.50 2.81 1.07; O 117: 0.90 -0.76 2.89; O 90: -2.98 -0.94 -0.16; O 134: 1.98 -3.00 0.82; O 82: -0.24 -2.66 -1.89; Ga 8: 5.50 1.23 0.90; O 107: 2.38 4.03 -0.55; O 148: -2.53 2.26 -0.60; Zn 31: -1.08 -1.77 2.81; Zn 53: 2.35 -1.94 2.40; Zn 47: -1.14 -1.48 -3.16; O 140: 0.01 3.10 -2.06; Zn 67: 1.94 3.55 -2.39; Zn 23: -0.46 3.06 2.22; Zn 30: -1.17 3.74 -0.70; Ga 1: 2.33 2.81 3.66", "about_this_form": ["The film doesn't go back once this defect is undone, so its changes include a lasting rearrangement."], "nuclei": [{"nucleus": "²H of atom 149", "is": "an H on metal", "neighbours_(and_how_many_O_each_metal_has)": "Zn at 1.63 Å (3 O), Zn at 1.77 Å (4 O); nearest O at 2.57 and 2.66 Å", "C_Q_MHz": {"r²SCAN": 0.045, "LAK": 0.046, "HSE06": 0.046}, "η": {"r²SCAN": 0.89, "LAK": 0.88, "HSE06": 0.91}}, {"nucleus": "²H of atom 150", "is": "an H on metal", "neighbours_(and_how_many_O_each_metal_has)": "Zn at 1.68 Å (3 O), Zn at 1.71 Å (3 O), Zn at 2.19 Å (3 O); nearest O at 2.58 and 2.68 Å", "C_Q_MHz": {"r²SCAN": 0.05, "LAK": 0.051, "HSE06": 0.051}, "η": {"r²SCAN": 0.79, "LAK": 0.8, "HSE06": 0.81}}, {"nucleus": "¹⁷O of atom 95", "is": "the most changed O within 4 Å", "neighbours_(and_how_many_O_each_metal_has)": "Zn at 1.84 Å (4 O), Zn at 1.88 Å (4 O), Zn at 1.89 Å (4 O)", "from_the_defect_Å": 3.08, "in_the_perfect_film": "Zn at 1.86 Å (4 O), Zn at 1.93 Å (4 O), Zn at 1.96 Å (4 O), Zn at 2.16 Å (4 O)", "moved_from_there_Å": 0.34, "in_the_perfect_film_in_r²SCAN": {"C_Q_MHz": 3.21, "η": 0.58}, "C_Q_MHz": {"r²SCAN": 4.97, "LAK": 4.63, "HSE06": 5.15}, "η": {"r²SCAN": 0.34, "LAK": 0.36, "HSE06": 0.33}}, {"nucleus": "⁶⁷Zn of atom 19", "is": "the nearest metal to an H on metal", "neighbours": "O at 1.93, 2.08 and 2.09 Å; H at 1.63 and 2.19 Å; nearest metal Zn at 2.72 Å", "from_the_defect_Å": 1.63, "in_the_perfect_film": "O at 1.90, 1.93, 1.99 and 2.12 Å; nearest metal Zn at 2.87 Å", "moved_from_there_Å": 0.28, "in_the_perfect_film_in_r²SCAN": {"C_Q_MHz": 23.9, "η": 0.61}, "C_Q_MHz": {"r²SCAN": -21.9, "LAK": -22.4, "HSE06": -23.0}, "η": {"r²SCAN": 0.76, "LAK": 0.77, "HSE06": 0.75}}, {"nucleus": "⁶⁷Zn of atom 60", "is": "the nearest metal to an H on metal", "neighbours": "O at 1.94, 1.98 and 2.03 Å; H at 1.68 Å; nearest metal Zn at 2.90 Å", "from_the_defect_Å": 1.68, "in_the_perfect_film": "O at 1.92, 1.94, 1.98 and 2.13 Å; nearest metal Zn at 2.76 Å", "moved_from_there_Å": 0.26, "in_the_perfect_film_in_r²SCAN": {"C_Q_MHz": 29.1, "η": 0.64}, "C_Q_MHz": {"r²SCAN": -16.3, "LAK": -16.5, "HSE06": -17.0}, "η": {"r²SCAN": 0.35, "LAK": 0.35, "HSE06": 0.34}}], "other_atoms_within_4_Å": {"columns": "the atom (and its neighbours), its distance from the defect in Å, C_Q in MHz in the perfect film in r²SCAN, the same here in r²SCAN, LAK and HSE06, and η here in r²SCAN", "rows": ["Zn 44 (3 O and 1 H, was 4 O) 1.71 22.5 28.7 29.0 28.8 0.10", "Zn 58 (4 O and 1 H, was 4 O) 1.77 21.7 11.7 12.2 12.2 0.17", "Zn 52 (4 O) 2.36 27.1 37.7 38.5 38.2 0.29", "O 94 (Zn4) 2.57 1.60 2.34 2.27 2.41 0.76", "O 122 (GaZn3) 2.58 2.80 2.88 2.70 3.01 0.83", "O 109 (GaZn3) 2.66 3.42 2.79 2.62 2.94 0.77", "O 137 (Ga2Zn2, was GaZn2) 2.68 3.37 1.78 1.76 1.76 0.44", "O 79 (GaZn2) 2.78 5.08 -5.00 -4.72 -5.17 0.92", "O 72 (GaZn3) 2.81 4.04 4.06 3.82 4.16 0.76", "Zn 56 (4 O) 2.85 32.0 -21.1 -21.4 -22.2 0.42", "Zn 39 (4 O) 3.00 13.7 12.3 12.6 12.7 0.99", "O 96 (GaZn3) 3.09 -3.91 4.14 3.93 4.27 0.67", "O 117 (Zn4) 3.12 -2.56 -2.53 -2.40 -2.62 0.51", "O 90 (Zn4) 3.13 2.09 2.07 2.01 2.13 0.45", "O 134 (Zn4) 3.24 1.91 2.76 2.69 2.81 0.88", "O 82 (Zn4) 3.26 2.15 2.00 1.87 2.09 0.55", "Ga 8 (4 O) 3.29 -21.3 -17.6 -17.7 -18.7 0.88", "O 107 (Zn4) 3.30 -2.56 2.00 1.89 2.05 0.87", "O 148 (GaZn3) 3.45 -2.91 -3.26 -3.12 -3.40 0.50", "Zn 31 (4 O) 3.49 -40.4 -36.5 -36.9 -38.4 0.17", "Zn 53 (3 O) 3.53 52.0 51.3 52.3 51.8 0.18", "Zn 47 (4 O) 3.67 19.1 20.2 20.6 20.5 0.60", "O 140 (Zn4) 3.72 -2.22 -2.36 -2.22 -2.47 0.16", "Zn 67 (5 O) 3.78 -27.6 25.8 26.3 26.1 0.56", "Zn 23 (4 O) 3.81 16.4 20.0 20.3 20.4 0.89", "Zn 30 (4 O) 3.98 19.8 -17.8 -18.0 -18.4 0.89", "Ga 1 (4 O) 3.99 -13.7 -11.3 -11.2 -11.8 0.60"]}, "run_times": ["r²SCAN ground state, with core levels and field gradients, in VASP, 2 runs (150 to 151 atoms): 385 to 395 s each on 16 vCPUs (AMD EPYC).", "LAK ground state, with core levels and field gradients, in VASP (151 atoms): 363 s on 16 vCPUs (AMD EPYC).", "HSE06 ground state, with core levels and field gradients, in VASP (151 atoms): 2,636 s on 16 vCPUs (AMD EPYC)."]}